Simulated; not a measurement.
{"formula": "Sc4Sb3P", "space_group": "Cmmm", "property": "orbital make-up of the electronic states", "method": {"name": "r²SCAN, with Löwdin's projections of the states", "program": "our DFT code", "known_error": "In our tests on 61 crystals, our DFT code and VASP agreed within 0.05 eV on a centre and 1 point on a share nine times in ten, but another choice of orbitals often changes a share by 10 to 60% of itself, and typically moves a centre by 0.1 eV, or by 0.3 for an early metal's d and 0.7 for a metal's p."}, "notes": ["Our DFT code projects the states on free atoms' orbitals, made orthogonal by Löwdin's method, and our own script averages over energy, so counts and shares are approximate.", "A shell's centre is the mean energy of the middle 80% of its filled states, over all its element's atoms, and its marks are the means around their 10% and 90% points. Its count includes its share of the bonds, so a formally empty shell has one too.", "Energies are from the Fermi level, and states are counted down to −17 eV. A shell may have gaps between its marks, so its centre is a mean and needn't be a level. Weight in a distant band can pull a mark far out, and the centre too.", "Densities of states are of both spins, and are converged to about 5%, except beside narrow peaks and in dips. Those at the Fermi level are averaged over about 0.1 eV, so beside a steep edge they take in its tail.", "The rest of the states lies in shells that aren't named, such as most elements' outer s, or in no orbital, as between the atoms. Most metals' empty p shells aren't projected on, so their neighbours' counts and shares take in part of that weight.", "The d shell of Sc is wide enough to take in part of the neighbours' states, so its weight in the filled states and at the Fermi level can be too high.", "These states are calculated without spin–orbit coupling, which would split Sb 5p."], "structure": {"cell": {"a": 8.174, "b": 11.495, "c": 4.038}, "sites": [["Sc", "4g", 0.2307, 0, 0], ["Sc", "4j", 0, 0.2391, 0.5], ["Sb", "2c", 0.5, 0, 0.5], ["Sb", "4e", 0.25, 0.25, 0], ["P", "2d", 0, 0, 0.5]], "relaxed_in": "r²SCAN", "starting_structure": "a calculated one from the Alexandria database"}, "values": {"filled_shells": {"Sc 3d": {"electrons_per_atom": 1.8, "centre_eV": -2.3, "lower_mark_eV": null, "upper_mark_eV": -0.8}, "Sb 5s": {"electrons_per_atom": 1.6, "centre_eV": -9.33, "lower_mark_eV": -10.1, "upper_mark_eV": -7.9}, "Sb 5p": {"electrons_per_atom": 4.0, "centre_eV": -2.48, "lower_mark_eV": -4.1, "upper_mark_eV": -1.0}, "P 3p": {"electrons_per_atom": 4.2, "centre_eV": -2.87, "lower_mark_eV": -4.2, "upper_mark_eV": -1.8}}, "states_at_the_fermi_level_per_eV_per_atom": 0.15, "mean_states_per_eV_per_atom_in_ranges_from_the_fermi_level": {"−1.5 to 0 eV": 0.39, "−0.3 to 0 eV": 0.14, "0 to 0.3 eV": 0.16, "0 to 1.5 eV": 0.45}, "shares_at_the_fermi_level_percent": {"Sc 3d": 65, "Sb 5p": 26, "P 3p": 5, "the rest": 4}, "states_at_the_fermi_level_per_eV_per_atom_of_its_element": {"Sc 3d": 0.2, "Sb 5s": 0.001, "Sb 5p": 0.1, "P 3p": 0.055}}, "ground_state": {"method": "r²SCAN", "program": "our DFT code", "energy_above_hull_meV_per_atom": 48, "magnetic_order": "none"}, "notes_on_the_results": {"notes": ["Part of Sc 3d lies far down, among the s bands, which pull its lower mark down to −6.5 eV, so that isn't given as a value.", "Within 1.5 eV of the Fermi level the density of states, per eV and atom and averaged over about 0.1 eV, is highest (0.78) at +1.25 eV. Within 1.5 eV of the Fermi level it is lowest (0.13) at −0.10 eV."]}, "run_times": {"this_property": ["Our DFT code, r²SCAN single point with density of states (8 atoms, 324 k-points, 1,600-point k-mesh for the density of states): 22 s on 16 vCPUs (AMD EPYC)."]}}